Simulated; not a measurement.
{"formula": "AuGeAs2", "space_group": "I-42d", "property": "plasma frequency and Fermi velocity", "method": {"name": "r²SCAN", "program": "The DFT code and BoltzTraP2 26.3.1", "known_error": "In our tests on 28 metals, its plasma frequencies missed the measured ones by 13% in the median and were mostly too high, most of all in the magnets Fe and FeSn, at 1.7 and 2.6 times the measured."}, "notes": ["BoltzTraP2 interpolated the bands from 105 irreducible k-points. The sums over the Fermi surface are at 300 K, without spin–orbit coupling. The plasma frequency is Drude's, unscreened. All electrons are taken to have one mean free path λ, which isn't calculated. Correlations that make electrons heavier are left out."], "values": {"plasma_frequency_eV": 3.7, "rms_fermi_velocity_1e5_m_per_s": 5.75, "resistivity_times_mean_free_path_1e-16_ohm_m2": 22.2}, "structure": {"cell": {"a": 5.838, "c": 11.142}, "sites": [["Au", "4a", 0, 0, 0], ["Ge", "4b", 0, 0, 0.5], ["As", "8d", 0.256, 0.25, 0.125]], "relaxed_in": "r²SCAN", "starting_structure": "a calculated one from the Alexandria database"}, "ground_state": {"method": "r²SCAN", "program": "dft", "energy_above_hull_meV_per_atom": 129, "magnetic_order": "none"}, "notes_on_the_results": {"notes": ["On their own k-mesh, these sums have 0.38 states per eV and atom at the Fermi level.", "The resistivity times λ is 22.4 × 10⁻¹⁶ Ω m² in the ab plane and 21.6 along c, with a harmonic mean of 22.2."]}, "run_times": {"this_property": ["r²SCAN single point with band energies, 2 runs (8 atoms, 245 k-points): 33 s (bands at 50 k-points) and 49 s (bands at 105 k-points) on 4 vCPUs (Intel Xeon).", "r²SCAN single point with band energies (8 atoms, 245 k-points, bands at 320 k-points): 18 s on 16 vCPUs (AMD EPYC).", "BoltzTraP2, band interpolation and Boltzmann transport, 2 runs (8 atoms, 4 bands): 3 s (50 irreducible k-points) and 3 s (105 irreducible k-points) on 4 vCPUs (AMD EPYC).", "Together these used 11 vCPU-minutes."]}}